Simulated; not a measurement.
{"formula": "Ni3MoO4(TeO3)2", "space_group": "P2_12_12_1", "property": "effective masses", "method": {"name": "r²SCAN+U without spin–orbit coupling or phonons, as the bare bands' conductivity masses, averaged over each edge's carriers at 300 K", "program": "The DFT code and BoltzTraP2 26.3.1"}, "notes": ["A carrier's mass is the harmonic mean over directions.", "The distance to the next band is the least at one k-point, among the states within 0.1 eV of the edge.", "The moments are held in their order, which a real crystal may have lost at 300 K. Another order, even of nearly the same energy, can halve or double a heavy mass.", "Values are capped at 50 mₑ. A heavier mass is only rough, and the interpolation's noise can make it far too light.", "These masses can depend strongly on the U, and with the same U two codes differed by a quarter in one of our tests. Real carriers in such a crystal may hop as small polarons, which are left out.", "Coordinates of k are in the reciprocal axes of the conventional cell.", "The remaining notes are on the crystal's structure and ground state.", "In our tests on oxides of divalent Mn or Ni, the gap in r²SCAN with a U was mostly too narrow, by up to 1.8 eV.", "r²SCAN+U can choose the wrong magnetic order, or give one to a crystal that really has none."], "caution": "Some of these results are doubtful; see the notes after them.", "values": {"electron_mass_mₑ": 15, "electron_masses_by_direction_mₑ": {"along a": 6.3, "along b": 22, "along c": "over 50"}, "electron_density_of_states_mass_mₑ": 8.8, "effective_density_of_conduction_states_at_300_K_per_cm3": 6.6e+20, "conduction_bottom_at": "near k = (0.43, 0, 0)", "distance_to_the_next_conduction_band_of_its_spin_eV": 0.0, "hole_mass_mₑ": 31, "hole_masses_by_direction_mₑ": {"along a": 16, "along b": 38, "along c": "over 50"}, "hole_density_of_states_mass_mₑ": 13, "effective_density_of_valence_states_at_300_K_per_cm3": 1.2e+21, "valence_top_at": "near k = (0.02, 0.22, 0.08)", "distance_to_the_next_valence_band_of_its_spin_eV": 0.0}, "structure": {"cell": {"a": 4.963, "b": 10.204, "c": 17.629}, "sites": [["Ni", "4a", 0.2003, 0.2182, 0.0669], ["Ni", "4a", 0.2475, 0.0382, 0.2299], ["Ni", "4a", 0.2479, 0.3903, 0.2158], ["Mo", "4a", 0.2041, 0.5139, 0.8975], ["Te", "4a", 0.1918, 0.7216, 0.1839], ["Te", "4a", 0.1935, 0.0323, 0.9183], ["O", "4a", 0.0422, 0.2129, 0.2307], ["O", "4a", 0.0682, 0.6503, 0.6175], ["O", "4a", 0.0717, 0.1442, 0.7154], ["O", "4a", 0.0732, 0.5774, 0.4556], ["O", "4a", 0.0789, 0.4203, 0.7079], ["O", "4a", 0.0772, 0.4421, 0.3183], ["O", "4a", 0.0803, 0.9793, 0.3319], ["O", "4a", 0.0841, 0.9154, 0.6279], ["O", "4a", 0.0991, 0.8415, 0.4712], ["O", "4a", 0.1096, 0.6489, 0.9487]], "relaxed_in": "r²SCAN+U (U = 2.4 eV on Ni and 2.7 eV on Mo)", "starting_structure": "a measured one from the Crystallography Open Database"}, "ground_state": {"method": "r²SCAN+U", "program": "dft", "energy_above_hull_meV_per_atom": 0, "magnetic_order": "antiferromagnetic"}, "notes_on_the_results": {"notes": ["Electrons, whose edge lies at a point near k = (0.43, 0, 0): 6.35 mₑ along a, 21.6 along b and 370 along c, with a harmonic mean of 14.5. Their density-of-states mass, with all bands and valleys, is 8.82 mₑ. At the edge's own wavevector, the next band of its spin lies 0.04 eV higher. Among the states within 0.1 eV of the edge, that vertical distance falls to zero.", "Holes, whose edge lies at a point near k = (0.02, 0.22, 0.08): 16.4 mₑ along a, 38.0 along b and 97 along c, with a harmonic mean of 30.8. Their density-of-states mass, with all bands and valleys, is 13.4 mₑ. At the edge's own wavevector, the next band of its spin lies 0.04 eV lower. Among the states within 0.1 eV of the edge, that vertical distance falls to zero."], "on_the_method": {"known_error": "We have no test on magnets or on bands as narrow as its electrons' and holes', whose masses depend strongly on the functional and the U, and whose real carriers often hop as small polarons."}}, "run_times": {"this_property": ["r²SCAN+U single point with band energies, 10 runs (64 atoms, 48 k-points, spin-polarised): from 2.5 min (bands at 2 k-points) to 12 min (bands at 149 k-points) on 16 vCPUs (AMD EPYC), summing to 80 min.", "BoltzTraP2, band interpolation and Boltzmann transport (64 atoms, 46 bands, 158 irreducible k-points): 8 s on 4 vCPUs (AMD EPYC).", "Together these used 21 vCPU-hours."]}}